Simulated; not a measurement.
{"material": "amorphous SiO₂/largely crystalline HfO₂ with an oxide layer of Al, at 3.6×10¹⁴ cations/cm²", "family": "thinner and thicker dipole layers between amorphous silica and largely crystalline hafnia", "design": {"dopant": "Al", "codopant": null, "share": 50, "cations": 4}, "added_cations_1e14_per_cm2": {"Al": 3.63}, "method": "Learned potentials made this structure. NEP89 quenched the two films, and PET-MAD relaxed them, and then, with every mass set to 25 u, melted the middle of the stack at 5000 K, held it at 3200 K for 4.5 ps, cooled it to 1400 K in 9 ps and then to 100 K, and relaxed it. r²SCAN at 500 eV (PAW, Γ point, dipole correction) then relaxed it for up to 12 steps, towards 0.12 eV/Å. Atoms tagged 0 stayed where the potentials put them, and those tagged 2 moved as one body. The undoped stacks' and crystalline oxides' values were calculated beforehand in the DFT code, with the same PAW files. A threshold shift is the vacuum step of a blank, which is the same stack with a layer of HfO₂, less this stack's. The blank's layer has as many cations as this one. What HSE06 adds to the blank is taken from a blank with eight. No cell was tested for whether bonds still join the silica to the hafnia.", "check_against_measurements": "At this dose the method failed its check. With La, Al and Y, mean shifts from the blank were 0.165 V off, where predicting no shift gives 0.166, though the three came out in the measured order. From the stack with no layer, which wasn't the check's zero, they were 0.05 V off. The measured values were interpolated or scaled from other doses, and the other elements and quantities are unchecked at this one. Measured with Al alone, in other stacks: +40 mV for each 10¹⁴/cm² (Suarez-Segovia et al., IEEE Electron Device Letters), and +0.12 V for 0.56 nm of its oxide (Zheng et al., IEEE Transactions on Electron Devices, 2022).", "limits": "There is no silicon channel, gate metal or fixed charge, and the layer was put at the interface by hand. The potentials have no explicit long-range electrostatics. PET-MAD's energies favour large dipoles more than r²SCAN's do, so it probably exaggerates differences between layers. The slab's free faces can set its gap. The melt's height is fixed by an assumed volume for each oxide, which the added thickness mostly repeats.", "note": "This is one small glass. Its step scatters from glass to glass by 0.6 to 1.2 V, depending on the layer, so only the mean of many is a prediction. A state's shares are as the DFT code divides it among the atoms, and another division would give other shares.", "zero_of_the_shifts": "The blank only adds HfO₂ to HfO₂, which should shift nothing, yet its vacuum step lies 0.21 ± 0.05 V from that of the stack with no layer, for an unknown cause. So the zero of these shifts is unsure by about that much, and those from the blank were mostly more negative than the measured ones.", "threshold_shift_of_all_cells_V": {"mean": 0.254, "standard_error": 0.081, "cells": 128, "mean_from_the_stack_with_no_layer": 0.468}, "r2SCAN": {"vacuum_step_hafnia_less_silica_eV": -2.228, "slab_gap_eV": 3.908, "highest_filled_state_shares": {"O": 0.96, "Si": 0.03, "Hf": 0.01, "Al": 0.01}, "lowest_empty_state_shares": {"O": 0.39, "Si": 0.01, "Hf": 0.6, "Al": 0.0}, "threshold_shift_V": 1.564, "largest_force_left_eV_per_angstrom": 0.091, "dopants": {"Al": {"effective_coordination_number": 4.38, "oxygen_bond_angstrom": 1.813, "share_of_its_oxygens_on_Si": 0.33, "share_of_its_oxygens_on_Hf": 0.67}}, "Si_O_Si_bridges": 41, "oxygens_on_one_Si": 14, "O_O_bonds": 0}, "structure_from_the_learned_potentials": {"cell_angstrom": [10.5, 10.5, 27.0], "elements": "O Si Si O Si Si O O O O O O O O Si Si O Si O O Si O Si O O O O O O O O O Si Si Si Si O Si O O O O O O O O O Si Si Si O O Si O Si Si Si O O Si O Si O O O O O O O O Si O O O O Hf O Hf Hf O O Hf O O Hf O O O O O O O O O Hf O O O O Hf Hf O Hf Hf Hf O O Hf O Hf O O Hf Hf Hf O Hf O Hf Hf O Hf O O O O O O O O O O O O Hf O O Hf O O Hf Hf O O O Al O Al O Al O Al O O", "tags": "0011110101001001111010101000011110000011100111111000010001011110000010012121122121112112222211121212122112222122222112121111111221211112222112121111111111", "positions_angstrom": [[3.792, 8.636, 7.456], [7.759, 6.128, 5.723], [0.205, 1.408, 9.143], [6.889, 8.266, 12.046], [0.174, 8.725, 8.784], [1.359, 8.83, 11.524], [2.529, 9.743, 5.527], [4.079, 5.09, 9.674], [0.84, 8.974, 7.33], [9.652, 7.419, 8.761], [9.82, 1.981, 7.858], [0.315, 0.647, 5.838], [1.231, 8.408, 9.961], [5.934, 2.507, 5.432], [5.158, 8.145, 8.197], [4.146, 9.511, 10.889], [8.086, 3.187, 11.48], [3.101, 1.221, 8.907], [1.175, 9.156, 18.203], [5.305, 6.587, 7.815], [9.88, 0.784, 11.815], [7.894, 6.068, 7.334], [4.823, 5.143, 11.16], [7.062, 10.428, 5.387], [6.405, 5.045, 10.787], [6.581, 5.103, 5.275], [7.075, 1.338, 7.585], [5.059, 8.904, 5.149], [7.426, 7.683, 5.314], [4.909, 8.54, 9.784], [2.969, 8.855, 11.783], [6.477, 0.278, 9.955], [7.46, 3.981, 10.233], [0.003, 4.905, 5.862], [1.467, 10.311, 6.612], [2.9, 5.617, 5.656], [6.392, 8.9, 7.454], [5.436, 4.038, 5.74], [4.242, 4.111, 12.257], [5.132, 7.686, 14.12], [6.556, 2.894, 9.459], [0.161, 3.307, 5.708], [8.515, 2.015, 5.536], [4.831, 6.601, 11.866], [0.656, 10.254, 11.917], [9.987, 1.773, 10.525], [1.763, 2.042, 9.545], [8.858, 3.18, 12.867], [6.161, 1.424, 8.882], [7.073, 1.446, 5.966], [10.377, 5.223, 7.461], [4.625, 1.343, 8.164], [3.629, 8.592, 5.82], [8.648, 4.847, 9.476], [6.535, 8.962, 5.816], [9.963, 1.967, 6.238], [4.356, 5.309, 8.08], [2.666, 0.694, 17.177], [9.2, 5.596, 5.141], [2.547, 10.058, 18.23], [3.405, 0.2, 10.104], [6.021, 7.172, 12.841], [10.274, 10.282, 9.107], [1.372, 5.433, 5.188], [4.016, 4.548, 5.069], [2.956, 5.472, 7.281], [5.168, 4.098, 7.355], [2.117, 0.875, 7.685], [8.51, 10.488, 11.878], [3.246, 7.139, 5.248], [9.157, 5.873, 8.314], [7.243, 6.358, 16.44], [4.336, 7.486, 21.931], [4.226, 1.868, 14.112], [0.839, 10.3, 21.886], [5.966, 10.337, 17.802], [4.532, 6.508, 17.339], [0.838, 3.68, 20.396], [4.339, 8.932, 20.409], [7.897, 4.258, 18.323], [6.09, 5.095, 19.915], [2.942, 5.256, 17.54], [4.052, 9.314, 18.226], [9.906, 1.955, 12.996], [4.338, 3.679, 20.398], [7.487, 1.144, 17.65], [1.155, 6.252, 17.608], [6.09, 10.345, 19.925], [0.837, 5.045, 21.871], [7.836, 10.299, 21.886], [7.84, 5.046, 21.871], [2.588, 5.094, 19.915], [3.316, 4.732, 15.686], [6.237, 8.843, 16.508], [0.496, 7.814, 16.521], [7.836, 2.242, 21.927], [9.341, 9.144, 16.32], [7.836, 7.486, 21.93], [6.674, 0.593, 14.318], [6.087, 6.342, 21.501], [4.354, 8.139, 15.793], [4.336, 2.24, 21.929], [0.838, 8.933, 20.412], [0.429, 2.538, 16.461], [6.107, 5.021, 17.668], [2.589, 2.565, 20.114], [9.588, 7.819, 20.12], [7.838, 8.933, 20.41], [9.587, 10.345, 19.93], [7.932, 5.083, 14.937], [6.087, 7.818, 20.118], [2.587, 10.346, 19.927], [9.587, 6.34, 21.501], [9.586, 1.098, 21.51], [2.588, 6.341, 21.501], [9.301, 7.059, 17.621], [9.766, 5.165, 17.85], [0.838, 2.242, 21.926], [9.256, 0.178, 17.645], [6.087, 1.094, 21.508], [9.626, 4.196, 16.076], [7.165, 1.9, 15.656], [0.727, 7.625, 12.374], [4.026, 10.029, 15.007], [0.898, 3.82, 18.095], [7.799, 3.149, 14.1], [5.228, 1.286, 16.607], [9.587, 2.566, 20.116], [4.342, 10.298, 21.883], [2.1, 2.337, 15.333], [4.339, 5.045, 21.872], [1.695, 4.651, 13.37], [6.518, 3.918, 16.014], [0.32, 1.272, 17.943], [0.367, 6.013, 13.378], [9.589, 5.094, 19.914], [6.086, 2.566, 20.115], [7.836, 3.681, 20.397], [2.588, 7.82, 20.119], [6.988, 6.045, 13.534], [3.263, 3.691, 14.012], [2.588, 1.096, 21.509], [7.782, 9.162, 18.359], [0.838, 7.486, 21.93], [4.4, 3.99, 18.262], [6.96, 9.914, 11.436], [9.375, 4.719, 13.148], [7.912, 8.022, 16.925], [5.154, 10.178, 12.061], [3.569, 1.17, 15.732], [9.224, 1.488, 15.948], [5.057, 0.322, 13.757], [10.138, 6.688, 15.042], [2.359, 7.943, 15.828]]}, "structure_after_r2SCAN": {"cell_angstrom": [10.5, 10.5, 27.0], "elements": "O Si Si O Si Si O O O O O O O O Si Si O Si O O Si O Si O O O O O O O O O Si Si Si Si O Si O O O O O O O O O Si Si Si O O Si O Si Si Si O O Si O Si O O O O O O O O Si O O O O Hf O Hf Hf O O Hf O O Hf O O O O O O O O O Hf O O O O Hf Hf O Hf Hf Hf O O Hf O Hf O O Hf Hf Hf O Hf O Hf Hf O Hf O O O O O O O O O O O O Hf O O Hf O O Hf Hf O O O Al O Al O Al O Al O O", "tags": "0011110101001001111010101000011110000011100111111000010001011110000010012121122121112112222211121212122112222122222112121111111221211112222112121111111111", "positions_angstrom": [[3.792, 8.636, 7.456], [7.759, 6.128, 5.723], [0.223, 1.416, 9.128], [6.914, 8.302, 11.957], [0.179, 8.729, 8.782], [1.386, 8.884, 11.493], [2.529, 9.743, 5.527], [4.07, 5.097, 9.665], [0.84, 8.974, 7.33], [9.662, 7.417, 8.777], [9.82, 1.981, 7.858], [0.315, 0.647, 5.838], [1.269, 8.439, 9.937], [5.934, 2.507, 5.432], [5.158, 8.145, 8.197], [4.164, 9.536, 10.874], [8.047, 3.167, 11.429], [3.105, 1.232, 8.899], [1.191, 9.258, 18.059], [5.305, 6.587, 7.815], [9.896, 0.819, 11.79], [7.894, 6.068, 7.334], [4.843, 5.183, 11.121], [7.062, 10.428, 5.387], [6.423, 5.095, 10.743], [6.581, 5.103, 5.275], [7.075, 1.338, 7.585], [5.059, 8.904, 5.149], [7.426, 7.683, 5.314], [4.917, 8.56, 9.775], [2.988, 8.89, 11.778], [6.49, 0.321, 9.947], [7.446, 3.998, 10.194], [0.003, 4.905, 5.862], [1.467, 10.311, 6.612], [2.9, 5.617, 5.656], [6.392, 8.9, 7.454], [5.436, 4.038, 5.74], [4.283, 4.151, 12.22], [5.159, 7.779, 14.029], [6.515, 2.936, 9.425], [0.161, 3.307, 5.708], [8.515, 2.015, 5.536], [4.829, 6.646, 11.812], [0.694, 10.315, 11.885], [9.996, 1.801, 10.499], [1.776, 2.061, 9.534], [8.85, 3.214, 12.792], [6.154, 1.451, 8.87], [7.073, 1.446, 5.966], [10.377, 5.223, 7.461], [4.625, 1.343, 8.164], [3.629, 8.592, 5.82], [8.66, 4.842, 9.47], [6.535, 8.962, 5.816], [9.963, 1.967, 6.238], [4.356, 5.309, 8.08], [2.711, 0.854, 17.118], [9.2, 5.596, 5.141], [2.557, 10.166, 18.104], [3.414, 0.224, 10.103], [6.031, 7.232, 12.757], [10.284, 10.29, 9.11], [1.372, 5.433, 5.188], [4.016, 4.548, 5.069], [2.956, 5.472, 7.281], [5.168, 4.098, 7.355], [2.117, 0.875, 7.685], [8.533, 10.518, 11.869], [3.246, 7.139, 5.248], [9.157, 5.873, 8.314], [7.266, 6.439, 16.335], [4.341, 7.594, 21.796], [4.264, 1.947, 14.038], [0.844, 10.408, 21.751], [5.98, 10.42, 17.677], [4.54, 6.61, 17.221], [0.843, 3.788, 20.261], [4.344, 9.04, 20.274], [7.898, 4.346, 18.201], [6.095, 5.203, 19.779], [2.947, 5.373, 17.424], [4.052, 9.402, 18.087], [9.916, 2.01, 12.957], [4.342, 3.788, 20.263], [7.505, 1.218, 17.546], [1.146, 6.336, 17.479], [6.095, 10.453, 19.789], [0.842, 5.154, 21.736], [7.841, 10.408, 21.75], [7.845, 5.155, 21.736], [2.593, 5.202, 19.78], [3.32, 4.822, 15.58], [6.253, 8.92, 16.397], [0.499, 7.89, 16.379], [7.84, 2.35, 21.792], [9.358, 9.223, 16.172], [7.84, 7.595, 21.794], [6.692, 0.646, 14.255], [6.092, 6.45, 21.366], [4.366, 8.217, 15.696], [4.341, 2.348, 21.794], [0.843, 9.042, 20.276], [0.432, 2.623, 16.355], [6.113, 5.112, 17.541], [2.594, 2.674, 19.979], [9.593, 7.927, 19.984], [7.843, 9.041, 20.275], [9.592, 10.454, 19.794], [7.941, 5.151, 14.831], [6.092, 7.927, 19.983], [2.592, 10.454, 19.792], [9.592, 6.449, 21.366], [9.591, 1.207, 21.375], [2.592, 6.45, 21.366], [9.319, 7.164, 17.51], [9.766, 5.262, 17.722], [0.843, 2.35, 21.791], [9.278, 0.257, 17.504], [6.092, 1.203, 21.373], [9.62, 4.264, 15.966], [7.16, 1.98, 15.57], [0.711, 7.699, 12.332], [4.033, 10.12, 14.956], [0.885, 3.914, 17.981], [7.795, 3.211, 14.022], [5.247, 1.398, 16.519], [9.592, 2.675, 19.98], [4.347, 10.406, 21.748], [2.096, 2.397, 15.212], [4.344, 5.154, 21.736], [1.679, 4.699, 13.274], [6.51, 4.003, 15.908], [0.336, 1.354, 17.822], [0.349, 6.048, 13.257], [9.593, 5.202, 19.778], [6.091, 2.675, 19.98], [7.841, 3.789, 20.262], [2.593, 7.928, 19.984], [6.981, 6.098, 13.442], [3.252, 3.748, 13.93], [2.592, 1.205, 21.374], [7.797, 9.248, 18.227], [0.843, 7.594, 21.795], [4.396, 4.101, 18.136], [6.978, 9.965, 11.412], [9.356, 4.76, 13.037], [7.931, 8.11, 16.792], [5.175, 10.209, 12.036], [3.586, 1.273, 15.649], [9.241, 1.563, 15.841], [5.071, 0.388, 13.7], [10.134, 6.714, 14.931], [2.37, 8.002, 15.721]]}, "run_times": ["melt and quench of 2 cells with the learned potential PET-MAD, 64 runs (154 atoms): 1,910 to 7,190 s each on 4 vCPUs (AMD EPYC, Intel Xeon).", "r²SCAN relaxation, 128 runs (154 atoms): 103 to 840 s each on 16 vCPUs (AMD EPYC, Intel Xeon).", "HSE06 single point, 4 runs (154 atoms): 361 to 595 s each on 16 vCPUs (AMD EPYC)."]}